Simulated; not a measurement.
{"material": "amorphous Hf₁O₁.₂₂N₀.₅₂ on monolayer WSe₂", "family": "amorphous insulators on monolayer channels", "design": {"channel": "WSe2", "host": "Hf", "guest": null, "share": 0.1, "nitrogen": 0.3}, "what": "one periodic stack of amorphous Hf₁O₁.₂₂N₀.₅₂ and monolayer WSe₂, with two interfaces", "formula": "Hf44W12H8N24O56Se24", "method": "A stack is periodic, with one perfect trigonal prismatic sheet of 12 formula units between the two faces of a film of the insulator. The film was melted and quenched alone by the learned potential PET-MAD, with every mass set to 25 u, and four hydrogens on each face, which extra anions balance (two H₂O in an oxide). Restraints kept it within 21 Å, the anions apart, and each hydrogen on an anion near its face. That potential, with D3's dispersion, laid the sheet on the film and set the stack's height. Then r²SCAN+rVV10 relaxed its atoms for up to about eight steps at Γ, and r²SCAN at one other k-point lined up the sheet and the film's middle by the potentials at their atoms. The insulator's edges are medians over 6 cells of the glass alone, which PET-MAD quenched and r²SCAN relaxed. They are from PBE0 with 1/ε∞ of exact exchange, in one snapshot of PET-MAD's zero-point and 300 K vibrations. The sheet is cut from the 2H crystal, as r²SCAN+rVV10 relaxes that. Its edges are the free sheet's in HSE06, each moved as spin–orbit coupling moves r²SCAN's. The code is our DFT code, but for the crystal, the spin–orbit shifts and the glass's ε∞, which are VASP's.", "check_against_measurements": {"summary": "This method failed its check, against 20 barriers for holes by photoemission on MoS₂ and WS₂ of one or more layers. A change of insulator was 1.31 eV off (root mean square), where 0.5 was allowed and predicting no change gives 1.28. The values were 1.0 eV off, and the worst, one each of TiO₂ and ZnO, 2.5 eV. Three changes of channel on silica were 0.95 eV off, against 0.57. Six conduction edges by internal photoemission were from 0.4 eV too low to 1.4 eV too high. These figures are from before hydrogen was tethered to the anions in the melt. The channel's gap, which the barrier for electrons subtracts, is unchecked, as are the density, the permittivity and the bonds.", "properties": {}}, "caveats": ["The barriers rest on the dipoles of the film's faces, which the potential and the assumed amount of hydrogen set, and the standard errors leave that out. The potential feels no long-range field, and nothing keeps a film unpolarised. So a stack's barriers are for the film's middle, between faces whose own can differ by 2 eV. An insulator that is grown on a sheet may meet it quite differently, and its screening of the sheet's gap isn't included.", "A stack has a gap if r²SCAN gives it over 0.3 eV at its one k-point. The others are averaged in, and the mean is unsound if they are the majority.", "By our own rule, a cell is partly crystallised if its cations' strongest Bragg peak is over half a perfect crystal's. Glassy ones have 0.15 to 0.4 of it, and some lie between.", "The hybrid's gaps of these glasses can miss those of real films by about 2 eV either way. Silica's is 9.9 eV against a measured 8.9 (Afanas'ev and Stesmans, 2000).", "The quick quench leaves defects in some films, such as molecules of water, or silicon with under four anions."], "this_stack": {"electron_barrier_ev": 1.114, "hole_barrier_ev": 1.435, "r2scan_gap_at_one_k_point_ev": 2.21}, "mean_of_all_stacks": {"electron_barrier_ev": 1.164, "hole_barrier_ev": 1.382, "percent_with_a_gap": 100.0}, "partly_crystallised": false, "strongest_bragg_peak_of_the_cations": 0.227, "closest_pair_across_without_hydrogen": {"atoms": "Se–O", "angstrom": 2.99}, "hydrogens_on_no_anion": 0, "oxygens_with_two_or_more_hydrogens": 0, "quench_ps": 13.8, "structure_from_learned_potential": {"lattice_angstrom": [[11.424, 0.0, 0.0], [-5.712, 9.894, 0.0], [0.0, 0.0, 23.14]], "sites_fractional": [["W", 0.1779, 0.6949, 0.0674], ["Se", 0.8448, 0.3611, 0.9959], ["Se", 0.8456, 0.3634, 0.1384], ["W", 0.3451, 0.0272, 0.0675], ["Se", 0.0119, 0.6953, 0.9953], ["Se", 0.0116, 0.695, 0.1395], ["W", 0.1788, 0.1951, 0.0679], ["Se", 0.8452, 0.8627, 0.9972], ["Se", 0.8463, 0.8621, 0.1405], ["W", 0.3445, 0.5282, 0.0683], ["Se", 0.012, 0.1965, 0.9972], ["Se", 0.0139, 0.197, 0.1404], ["W", 0.5114, 0.8613, 0.0689], ["Se", 0.1788, 0.5283, 0.9958], ["Se", 0.1783, 0.5295, 0.1393], ["W", 0.5122, 0.3611, 0.068], ["Se", 0.1786, 0.0278, 0.9961], ["Se", 0.1792, 0.0284, 0.1395], ["W", 0.6793, 0.6949, 0.0687], ["Se", 0.3467, 0.362, 0.9966], ["Se", 0.345, 0.3617, 0.139], ["W", 0.8465, 0.0298, 0.0691], ["Se", 0.5135, 0.695, 0.998], ["Se", 0.5112, 0.6939, 0.1404], ["W", 0.6779, 0.1947, 0.0681], ["Se", 0.3457, 0.8607, 0.9958], ["Se", 0.3439, 0.8608, 0.14], ["W", 0.8453, 0.5295, 0.0672], ["Se", 0.5117, 0.1943, 0.9957], ["Se", 0.5106, 0.1939, 0.1395], ["W", 0.0125, 0.8616, 0.0679], ["Se", 0.6776, 0.5284, 0.9959], ["Se", 0.6785, 0.5275, 0.1399], ["W", 0.0126, 0.3628, 0.068], ["Se", 0.679, 0.0278, 0.9973], ["Se", 0.6788, 0.0291, 0.1408], ["N", 0.4095, 0.6975, 0.8686], ["O", 0.8913, 0.4072, 0.7981], ["O", 0.1098, 0.782, 0.6035], ["N", 0.3182, 0.3044, 0.5218], ["O", 0.1223, 0.573, 0.3785], ["Hf", 0.5972, 0.8276, 0.5377], ["Hf", 0.4692, 0.9726, 0.3708], ["Hf", 0.3835, 0.4369, 0.3018], ["Hf", 0.7986, 0.0841, 0.4298], ["Hf", 0.8366, 0.0883, 0.6437], ["Hf", 0.1785, 0.9418, 0.464], ["O", 0.6522, 0.9027, 0.6321], ["O", 0.3999, 0.7162, 0.5045], ["Hf", 0.9349, 0.3068, 0.5425], ["O", 0.4858, 0.5101, 0.4606], ["O", 0.7385, 0.5759, 0.7706], ["Hf", 0.4605, 0.1498, 0.8324], ["O", 0.1675, 0.1393, 0.6102], ["N", 0.5842, 0.1662, 0.7505], ["O", 0.7712, 0.0529, 0.8544], ["O", 0.9484, 0.9902, 0.6782], ["Hf", 0.074, 0.1177, 0.349], ["N", 0.8242, 0.5533, 0.5764], ["Hf", 0.0523, 0.9233, 0.6203], ["Hf", 0.3404, 0.8251, 0.8221], ["Hf", 0.829, 0.8988, 0.8543], ["Hf", 0.4647, 0.7797, 0.6738], ["Hf", 0.6156, 0.5197, 0.3983], ["Hf", 0.1256, 0.9047, 0.7725], ["N", 0.0097, 0.7279, 0.7264], ["O", 0.4453, 0.0718, 0.3081], ["O", 0.4873, 0.8501, 0.758], ["N", 0.5428, 0.6019, 0.3343], ["Hf", 0.4026, 0.0571, 0.694], ["O", 0.1933, 0.9956, 0.6858], ["O", 0.7457, 0.724, 0.4033], ["Hf", 0.6974, 0.6349, 0.6017], ["O", 0.9174, 0.0028, 0.406], ["O", 0.4707, 0.3556, 0.2534], ["Hf", 0.7971, 0.1587, 0.3029], ["N", 0.6784, 0.8863, 0.4584], ["O", 0.6367, 0.3105, 0.5198], ["Hf", 0.4603, 0.4848, 0.6985], ["O", 0.9472, 0.127, 0.2911], ["O", 0.9298, 0.836, 0.8067], ["O", 0.3512, 0.5829, 0.7068], ["O", 0.0463, 0.9611, 0.5325], ["N", 0.3805, 0.8925, 0.6557], ["Hf", 0.0402, 0.6041, 0.78], ["O", 0.7835, 0.2305, 0.6079], ["N", 0.5108, 0.0055, 0.8592], ["O", 0.3201, 0.9984, 0.5275], ["O", 0.7698, 0.7919, 0.5428], ["O", 0.1198, 0.0788, 0.7775], ["N", 0.1806, 0.1123, 0.4366], ["Hf", 0.1433, 0.1762, 0.7026], ["O", 0.7046, 0.255, 0.2616], ["O", 0.6318, 0.6723, 0.6854], ["Hf", 0.5377, 0.2722, 0.3073], ["O", 0.9994, 0.2246, 0.4679], ["N", 0.4424, 0.3297, 0.3689], ["O", 0.3131, 0.6583, 0.6068], ["Hf", 0.5276, 0.1105, 0.5185], ["O", 0.6913, 0.3921, 0.3622], ["O", 0.5287, 0.6399, 0.5721], ["O", 0.2414, 0.4882, 0.4547], ["Hf", 0.3137, 0.3223, 0.4279], ["N", 0.461, 0.4904, 0.7882], ["O", 0.8069, 0.1374, 0.7294], ["Hf", 0.817, 0.7687, 0.7314], ["O", 0.5116, 0.9447, 0.5514], ["O", 0.1402, 0.7772, 0.834], ["Hf", 0.1085, 0.1663, 0.5241], ["N", 0.1419, 0.3131, 0.7752], ["Hf", 0.1614, 0.1981, 0.8506], ["N", 0.6114, 0.3515, 0.8411], ["Hf", 0.299, 0.5033, 0.8132], ["O", 0.4867, 0.1726, 0.6108], ["O", 0.3086, 0.1614, 0.8665], ["N", 0.5656, 0.4371, 0.6286], ["N", 0.0624, 0.5143, 0.705], ["O", 0.747, 0.1715, 0.4939], ["N", 0.9437, 0.4331, 0.4747], ["O", 0.1394, 0.3734, 0.5561], ["O", 0.0221, 0.4947, 0.5923], ["N", 0.8567, 0.2628, 0.377], ["O", 0.9888, 0.779, 0.4557], ["N", 0.1566, 0.0376, 0.297], ["Hf", 0.7127, 0.3688, 0.7659], ["N", 0.19, 0.3258, 0.3604], ["Hf", 0.3512, 0.51, 0.5298], ["Hf", 0.6505, 0.024, 0.783], ["O", 0.9178, 0.1098, 0.5652], ["O", 0.2866, 0.5005, 0.2513], ["Hf", 0.6065, 0.7898, 0.3726], ["O", 0.3258, 0.4246, 0.6258], ["N", 0.3315, 0.9844, 0.7773], ["O", 0.2191, 0.6249, 0.7971], ["O", 0.8732, 0.7511, 0.6468], ["O", 0.5469, 0.1233, 0.431], ["O", 0.7432, 0.8847, 0.7744], ["N", 0.033, 0.2648, 0.6659], ["Hf", 0.0624, 0.3902, 0.4049], ["O", 0.2395, 0.3877, 0.8815], ["Hf", 0.7499, 0.3374, 0.4378], ["Hf", 0.1678, 0.4704, 0.6405], ["Hf", 0.6896, 0.3567, 0.6077], ["O", 0.6953, 0.7123, 0.8794], ["O", 0.9988, 0.0527, 0.8867], ["Hf", 0.6155, 0.5316, 0.8389], ["Hf", 0.947, 0.6032, 0.5031], ["O", 0.7739, 0.5257, 0.4543], ["O", 0.2841, 0.8874, 0.412], ["Hf", 0.9686, 0.6041, 0.6494], ["Hf", 0.853, 0.8467, 0.4639], ["Hf", 0.2703, 0.6893, 0.4316], ["O", 0.3531, 0.2635, 0.697], ["Hf", 0.9835, 0.32, 0.7416], ["O", 0.1645, 0.7216, 0.5014], ["O", 0.7913, 0.4382, 0.684], ["Hf", 0.2996, 0.8136, 0.5698], ["N", 0.6706, 0.9947, 0.3487], ["Hf", 0.3779, 0.2779, 0.6013], ["N", 0.4264, 0.774, 0.3777], ["H", 0.2358, 0.023, 0.3043], ["H", 0.2347, 0.5399, 0.2647], ["H", 0.1272, 0.014, 0.2552], ["H", 0.7417, 0.3063, 0.2262], ["H", 0.7817, 0.1055, 0.8886], ["H", 0.5088, 0.7319, 0.8774], ["H", 0.3627, 0.6656, 0.9079], ["H", 0.5498, 0.9995, 0.8979]]}, "structure_after_r2scan": {"lattice_angstrom": [[11.424, 0.0, 0.0], [-5.712, 9.894, 0.0], [0.0, 0.0, 23.14]], "sites_fractional": [["W", 0.1883, 0.7215, 0.0693], ["Se", 0.8558, 0.3888, 0.9975], ["Se", 0.8575, 0.3901, 0.141], ["W", 0.3559, 0.0548, 0.0697], ["Se", 0.0219, 0.7223, 0.997], ["Se", 0.023, 0.7223, 0.142], ["W", 0.1896, 0.2222, 0.0693], ["Se", 0.854, 0.8872, 0.9988], ["Se", 0.8571, 0.889, 0.1429], ["W", 0.3558, 0.5555, 0.0699], ["Se", 0.0227, 0.2224, 0.9976], ["Se", 0.0246, 0.2236, 0.1424], ["W", 0.5227, 0.8879, 0.0709], ["Se", 0.1893, 0.5552, 0.997], ["Se", 0.189, 0.5561, 0.1415], ["W", 0.5228, 0.3873, 0.0704], ["Se", 0.1892, 0.0546, 0.9975], ["Se", 0.19, 0.0561, 0.1419], ["W", 0.6892, 0.7208, 0.0713], ["Se", 0.3584, 0.3894, 0.9978], ["Se", 0.3555, 0.3888, 0.1413], ["W", 0.8577, 0.0562, 0.0705], ["Se", 0.5252, 0.7228, 0.9994], ["Se", 0.5214, 0.7205, 0.1433], ["W", 0.6889, 0.2218, 0.07], ["Se", 0.3564, 0.8878, 0.9978], ["Se", 0.3546, 0.8876, 0.1422], ["W", 0.856, 0.5562, 0.0697], ["Se", 0.5225, 0.2212, 0.9974], ["Se", 0.5218, 0.2202, 0.142], ["W", 0.023, 0.8888, 0.0698], ["Se", 0.6883, 0.5544, 0.9982], ["Se", 0.689, 0.5535, 0.1431], ["W", 0.0237, 0.3889, 0.0694], ["Se", 0.69, 0.0551, 0.9989], ["Se", 0.6905, 0.0558, 0.1428], ["N", 0.4092, 0.692, 0.8685], ["O", 0.8879, 0.3994, 0.797], ["O", 0.107, 0.7768, 0.603], ["N", 0.3157, 0.2959, 0.5211], ["O", 0.1198, 0.5645, 0.3772], ["Hf", 0.5918, 0.8173, 0.5362], ["Hf", 0.4644, 0.9658, 0.3697], ["Hf", 0.3785, 0.4282, 0.3002], ["Hf", 0.7939, 0.0761, 0.4299], ["Hf", 0.8311, 0.082, 0.6425], ["Hf", 0.1746, 0.9328, 0.4628], ["O", 0.6486, 0.8959, 0.6312], ["O", 0.3975, 0.7056, 0.5024], ["Hf", 0.9338, 0.3009, 0.5415], ["O", 0.4827, 0.5013, 0.4601], ["O", 0.7335, 0.5718, 0.7681], ["Hf", 0.4596, 0.1458, 0.8313], ["O", 0.1643, 0.1311, 0.6097], ["N", 0.5816, 0.163, 0.7494], ["O", 0.7692, 0.0492, 0.8535], ["O", 0.942, 0.9788, 0.6787], ["Hf", 0.0684, 0.1052, 0.3487], ["N", 0.8214, 0.5449, 0.5757], ["Hf", 0.0481, 0.9161, 0.6194], ["Hf", 0.3387, 0.8187, 0.8211], ["Hf", 0.8274, 0.8949, 0.8539], ["Hf", 0.4612, 0.771, 0.673], ["Hf", 0.6122, 0.5099, 0.3978], ["Hf", 0.1224, 0.8974, 0.7727], ["N", 0.0088, 0.7205, 0.7267], ["O", 0.4438, 0.0656, 0.306], ["O", 0.4837, 0.8439, 0.7567], ["N", 0.5366, 0.5904, 0.3343], ["Hf", 0.3997, 0.0519, 0.6939], ["O", 0.1885, 0.989, 0.6856], ["O", 0.7396, 0.7138, 0.4021], ["Hf", 0.6952, 0.6284, 0.6007], ["O", 0.9128, 0.9943, 0.4059], ["O", 0.4653, 0.3459, 0.2519], ["Hf", 0.7933, 0.1492, 0.3023], ["N", 0.6746, 0.8782, 0.4574], ["O", 0.6345, 0.303, 0.5189], ["Hf", 0.4593, 0.4787, 0.6976], ["O", 0.9405, 0.1133, 0.291], ["O", 0.9248, 0.8318, 0.8046], ["O", 0.3475, 0.5741, 0.7064], ["O", 0.0427, 0.9527, 0.5318], ["N", 0.3779, 0.8866, 0.6551], ["Hf", 0.0379, 0.5964, 0.7795], ["O", 0.7798, 0.2224, 0.6073], ["N", 0.51, 0.0008, 0.8578], ["O", 0.3176, 0.9919, 0.526], ["O", 0.7649, 0.7824, 0.5413], ["O", 0.1175, 0.0726, 0.7775], ["N", 0.1757, 0.1045, 0.4364], ["Hf", 0.1417, 0.1684, 0.7022], ["O", 0.7047, 0.2513, 0.2618], ["O", 0.6279, 0.6681, 0.684], ["Hf", 0.5352, 0.2652, 0.3055], ["O", 0.9961, 0.2176, 0.4674], ["N", 0.4388, 0.3209, 0.3674], ["O", 0.311, 0.6534, 0.6062], ["Hf", 0.5254, 0.1025, 0.5187], ["O", 0.6876, 0.3835, 0.3618], ["O", 0.5237, 0.63, 0.5718], ["O", 0.2376, 0.4786, 0.4532], ["Hf", 0.3094, 0.3129, 0.4261], ["N", 0.4583, 0.4834, 0.7872], ["O", 0.8021, 0.131, 0.728], ["Hf", 0.8134, 0.7688, 0.7291], ["O", 0.5067, 0.9345, 0.5503], ["O", 0.1385, 0.7712, 0.8334], ["Hf", 0.105, 0.1581, 0.5236], ["N", 0.1397, 0.3063, 0.7743], ["Hf", 0.1594, 0.1928, 0.8503], ["N", 0.6101, 0.3495, 0.8404], ["Hf", 0.2966, 0.4968, 0.8119], ["O", 0.4837, 0.1649, 0.6095], ["O", 0.3074, 0.1565, 0.8656], ["N", 0.5634, 0.4299, 0.6279], ["N", 0.0604, 0.5077, 0.7047], ["O", 0.7449, 0.1643, 0.494], ["N", 0.9397, 0.4247, 0.4737], ["O", 0.1372, 0.3658, 0.5554], ["O", 0.0201, 0.4878, 0.5917], ["N", 0.8539, 0.2528, 0.3763], ["O", 0.9851, 0.771, 0.4541], ["N", 0.1458, 0.0103, 0.3021], ["Hf", 0.711, 0.3655, 0.7649], ["N", 0.1848, 0.3138, 0.3589], ["Hf", 0.348, 0.5006, 0.5284], ["Hf", 0.6481, 0.0165, 0.782], ["O", 0.9154, 0.1026, 0.5649], ["O", 0.2852, 0.5024, 0.2531], ["Hf", 0.6008, 0.7811, 0.3718], ["O", 0.3221, 0.415, 0.6258], ["N", 0.3296, 0.9786, 0.7772], ["O", 0.2194, 0.6208, 0.796], ["O", 0.8714, 0.7412, 0.6463], ["O", 0.5459, 0.1143, 0.4306], ["O", 0.7371, 0.8794, 0.7741], ["N", 0.0303, 0.2571, 0.6654], ["Hf", 0.0601, 0.3819, 0.4032], ["O", 0.2366, 0.3826, 0.8808], ["Hf", 0.7452, 0.3295, 0.4374], ["Hf", 0.1655, 0.4638, 0.6395], ["Hf", 0.6875, 0.3503, 0.607], ["O", 0.6967, 0.7097, 0.8799], ["O", 0.9964, 0.0492, 0.8872], ["Hf", 0.6146, 0.529, 0.8372], ["Hf", 0.9442, 0.5956, 0.5021], ["O", 0.7715, 0.5187, 0.454], ["O", 0.2812, 0.8791, 0.4112], ["Hf", 0.9668, 0.5977, 0.649], ["Hf", 0.8483, 0.8365, 0.4622], ["Hf", 0.2669, 0.6807, 0.4307], ["O", 0.3514, 0.2555, 0.6968], ["Hf", 0.9803, 0.3125, 0.7407], ["O", 0.162, 0.715, 0.5006], ["O", 0.7903, 0.4324, 0.6832], ["Hf", 0.2956, 0.8083, 0.57], ["N", 0.6661, 0.987, 0.3486], ["Hf", 0.3743, 0.2699, 0.6003], ["N", 0.4222, 0.7677, 0.376], ["H", 0.2348, 0.0115, 0.3066], ["H", 0.2453, 0.5536, 0.2674], ["H", 0.1022, 0.9615, 0.2647], ["H", 0.7588, 0.3239, 0.2351], ["H", 0.7799, 0.1027, 0.8874], ["H", 0.5081, 0.7271, 0.8783], ["H", 0.3601, 0.6556, 0.9068], ["H", 0.5511, 0.9952, 0.8959]]}, "definitions": "The barrier for holes is the channel's valence edge less the insulator's, and that for electrons is the insulator's conduction edge less the channel's. By our own rule, the glass's valence edge passes over one filled level for every 20 anions, which in oxides usually puts it 0.2 to 0.7 eV under the highest, and with nitrogen can put it further. Its conduction edge passes over up to as many empty levels that are spread over fewer than ten atoms.", "run_times": ["r²SCAN and HSE06 on the channel in our DFT code, 2 runs (3 to 12 atoms): 24 to 45 s each on 16 vCPUs (AMD EPYC, Intel Xeon).", "melt, quench and vibrations of the glass with PET-MAD, 6 runs (104 atoms): 945 to 2,884 s each on 4 vCPUs (AMD EPYC, Intel Xeon).", "r²SCAN relaxation of the glass in our DFT code, 6 runs (104 atoms): 218 to 362 s each on 16 vCPUs (AMD EPYC, Intel Xeon).", "levels of the glass in our DFT code, once with HSE06 and twice with dielectric-dependent PBE0, 6 runs (104 atoms): 527 to 971 s each on 16 vCPUs (AMD EPYC, Intel Xeon).", "melt and quench of the film with PET-MAD, 16 runs (132 atoms): 1,892 to 2,523 s each on 4 vCPUs (AMD EPYC).", "relaxation of the sheet on the film with PET-MAD and D3, 16 runs (168 atoms): 308 to 618 s each on 4 vCPUs (AMD EPYC, Intel Xeon).", "r²SCAN+rVV10 relaxation of the stack in our DFT code, 16 runs (168 atoms): 92 to 351 s each on 16 vCPUs (AMD EPYC, Intel Xeon)."]}